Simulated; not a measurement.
{"formula": "Pd6AgZn5", "space_group": "Immm", "property": "Bader charges", "method": {"name": "r²SCAN, with Bader's analysis of the density", "program": "our DFT code", "known_error": "In our tests on over 100 crystals, our DFT code's and VASP's mean charges of an element differed by 0.01 e in the median, and by about 0.3 e at most, in perchlorates, where our DFT code's match a calculation with all the electrons."}, "notes": ["A Bader charge is not an oxidation state: in a salt it's usually smaller, and in an alloy it also counts how the atoms share the space.", "Our own script averages the atoms' charges, and gives any maximum of the density on a bond between two like atoms of a non-metal or metalloid to those atoms.", "Electrons between the atoms, as in an electride, count as an atom's unless the density has a maximum there."], "structure": {"cell": {"a": 4.134, "b": 6.739, "c": 12.303}, "sites": [["Pd", "4g", 0, 0.2712, 0], ["Pd", "8l", 0, 0.2366, 0.3293], ["Ag", "2b", 0, 0.5, 0.5], ["Zn", "2c", 0.5, 0.5, 0], ["Zn", "4i", 0, 0, 0.1581], ["Zn", "4j", 0.5, 0, 0.3278]], "relaxed_in": "r²SCAN", "starting_structure": "a calculated one from the Alexandria database"}, "values": {"mean_charges_e": {"Pd": -0.41, "Ag": 0.0, "Zn": 0.49}, "mean_basin_volumes_Å3": {"Pd": 16.6, "Ag": 15.4, "Zn": 11.3}}, "ground_state": {"method": "r²SCAN", "program": "our DFT code", "energy_above_hull_meV_per_atom": 6, "magnetic_order": "none"}, "run_times": {"this_property": ["Our DFT code, r²SCAN single point with Bader charges (12 atoms, 480 k-points): 47 s on 4 vCPUs (AMD EPYC)."]}}